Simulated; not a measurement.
{"formula": "Li8AuCd3", "space_group": "Cm", "property": "Mössbauer parameters", "of": {"nucleus": "197Au"}, "method": {"name": "r²SCAN", "program": "dft", "known_error": "Those of linear gold(I) were 11 to 38% too small, and those of square-planar gold(III) up to 1.9 mm/s off, most of all where the measured one is near zero."}, "notes": ["Spin–orbit coupling is left out, which can move the gradients at and beside Au. In our tests it moved some heavy elements' by next to nothing, and Bi's in Bi₂Se₃ by over half.", "The line was fitted to shifts from −1.47 to +2.45 mm/s, so one outside that range may be further off."], "structure": {"cell": {"a": 8.277, "b": 8.486, "c": 6.306, "beta": 109.16}, "sites": [["Li", "2a", 0, 0, 0], ["Li", "2a", 0.1604, 0, 0.6408], ["Li", "2a", 0.4795, 0, 0.0043], ["Li", "2a", 0.6444, 0, 0.6605], ["Li", "4b", 0.0708, 0.2524, 0.3308], ["Li", "4b", 0.2419, 0.2415, 0.0119], ["Au", "2a", 0.3206, 0, 0.3211], ["Cd", "2a", 0.8189, 0, 0.3225], ["Cd", "4b", 0.4061, 0.2493, 0.6683]], "relaxed_in": "r²SCAN", "starting_structure": "a calculated one from the Alexandria database"}, "values": {"sites": {"Au": {"isomer_shift_mm_per_s": null, "quadrupole_splitting_mm_per_s": 0.89, "Vzz_1e21_V_per_m2": 7.99, "asymmetry": 0.56, "Vzz_axis": "along a"}}}, "ground_state": {"method": "r²SCAN", "program": "dft", "energy_above_hull_meV_per_atom": 15, "magnetic_order": "none"}, "notes_on_the_results": {"notes": ["The parameters are for atoms at rest. Velocities are for the γ ray of 77.3 keV. The splitting has the sign of eQVzz, for the ground level's tabulated quadrupole moment Q of +547 mb (Stone, IAEA, INDC(NDS)-0833, 2021).", "At Au the isomer shift comes out as +4.84 mm/s.", "At Au, a coarser mesh of k-points changes the quadrupole splitting by 0.10 mm/s.", "By Löwdin's projections in the DFT code, Au's d orbitals hold 9.86 electrons, and dxy + dx²−y² − (dxz + dyz)/2 − dz² is −0.01, with z along the axis of Vzz. These counts move charge from anions to cations, so they compare only between sites with like neighbours, and to about 0.03 electron. A positive imbalance makes Vzz more positive, but uneven p orbitals, which aren't counted, often outweigh it.", "The isomer shift is against a source in Pt, from the density at the nucleus by a straight line that is fitted to the measured shifts of 12 sites. It misses those by nearly a fifth of their range, so the shift isn't given as a value."]}, "run_times": {"this_property": ["r²SCAN single point with electric field gradients (12 atoms, 968 k-points): 97 s on 4 vCPUs (Intel Xeon).", "r²SCAN single point with electric field gradients on a coarser k-mesh as a check (12 atoms, 420 k-points): 26 s on 4 vCPUs (Intel Xeon).", "r²SCAN single point (12 atoms, 420 k-points): 33 s on 16 vCPUs (Intel Xeon).", "Together these used 17 vCPU-minutes."]}}